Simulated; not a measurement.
{"material": "amorphous SiO₂/largely crystalline HfO₂ with an oxide layer of 75% Ti and 25% Pm", "family": "dipole layers between amorphous silica and largely crystalline hafnia", "design": {"dopant": "Ti", "codopant": "Pm", "share": 25}, "added_cations_1e14_per_cm2": {"Pm": 1.81, "Ti": 5.44}, "method": "Learned potentials made this structure. NEP89 quenched the two films, and PET-MAD relaxed them, and then, with every mass set to 25 u, melted the middle of the stack at 5000 K, held it at 3200 K for 4.5 ps, cooled it to 1400 K in 9 ps and then to 100 K, and relaxed it. r²SCAN in our DFT code at 500 eV (PAW, Γ point, dipole correction) then relaxed it for up to 12 steps, towards 0.12 eV/Å. Atoms tagged 0 stayed where the potentials put them, and those tagged 2 moved as one body. The undoped stacks' and crystalline oxides' values were calculated beforehand in our DFT code, with the same PAW files. A threshold shift is the vacuum step of a blank, which is the same stack with a layer of HfO₂, less this stack's. The learned potential is poor for open 4f shells, so it melted La in place of Pm, and only the DFT relaxation tells the two apart. There Pm is trivalent, with its 4f electrons held in the core, so their levels are left out of the gap.", "check_against_measurements": "This method missed its check: for six elements, differences between mean shifts were 0.32 V off, where 0.25 was allowed and predicting no change gives 0.44. That supports a large change's direction, and not its size. The other quantities are unchecked. No measured shift was compared for Pm. Measured with Ti alone, in other stacks: about +0.25 V for 1 nm of its oxide (Maeng et al., Applied Physics Letters 96, 082905, 2010).", "limits": "There is no silicon channel, gate metal or fixed charge, and the layer was put at the interface by hand. The potentials have no explicit long-range electrostatics. PET-MAD's energies favour large dipoles more than r²SCAN's do, so it probably exaggerates differences between layers. The slab's free faces can set its gap. The melt's height is fixed by an assumed volume for each oxide, which the added thickness mostly repeats.", "note": "This is one small glass. Its step scatters from glass to glass by 0.6 to 1.2 V, depending on the layer, so only the mean of many is a prediction. A state's shares are as our DFT code divides it among the atoms, and another division would give other shares.", "caution": "Some of these results are doubtful; see the notes after them.", "zero_of_the_shifts": "The blank only adds HfO₂ to HfO₂, which should shift nothing, yet its vacuum step lies 0.26 ± 0.05 V from that of the stack with no layer, for an unknown cause. So the zero of these shifts is unsure by about that much, and those from the blank were mostly more negative than the measured ones. This layer's mean shift is negative from the blank and positive from the stack with no layer, so the calculation doesn't show which way it moves a threshold.", "threshold_shift_of_all_cells_V": {"mean": -0.133, "standard_error": 0.073, "cells": 127, "mean_from_the_stack_with_no_layer": 0.135}, "r2SCAN": {"vacuum_step_hafnia_less_silica_eV": -0.799, "slab_gap_eV": 2.933, "highest_filled_state_shares": {"O": 0.95, "Si": 0.0, "Hf": 0.05, "Pm": 0.0, "Ti": 0.0}, "lowest_empty_state_shares": {"O": 0.22, "Si": 0.01, "Hf": 0.0, "Pm": 0.0, "Ti": 0.76}, "threshold_shift_V": -0.629, "largest_force_left_eV_per_angstrom": 0.104, "dopants": {"Pm": {"effective_coordination_number": 5.86, "oxygen_bond_angstrom": 2.389, "share_of_its_oxygens_on_Si": 0.27, "share_of_its_oxygens_on_Hf": 0.73}, "Ti": {"effective_coordination_number": 4.19, "oxygen_bond_angstrom": 1.861, "share_of_its_oxygens_on_Si": 0.43, "share_of_its_oxygens_on_Hf": 0.38}}, "Si_O_Si_bridges": 43, "oxygens_on_one_Si": 10, "O_O_bonds": 0}, "structure_from_the_learned_potentials": {"cell_angstrom": [10.5, 10.5, 29.0], "elements": "O Si Si Si O O O Si O O O Si Si O Si O Si Si Si O Si O O Si O O O Si Si O O O O O Si O O Si O O Si O O O O Si O O Si O O O O Si O Si O O O Si Si O O Si O O O O O O O O O O O O O O O Hf O O O Hf O O O Hf O O Hf O Hf O O O O Hf O O O Hf O O Hf O O Hf Hf Hf O O O Hf O Hf O O O O O Hf Hf Hf Hf O O O Hf Hf O O Hf O O O Hf Hf Hf O Hf O O O O O Pm Ti O Ti O O Ti O O O O O Ti O O Ti O O Ti O Pm", "tags": "00111100000110111001000110100110001110100111110011010100111110001101111012212111111212121221211121122221122121122121221212122111122212221121222111111111111111111111111", "positions_angstrom": [[3.377, 3.662, 5.864], [4.443, 4.417, 6.848], [7.27, 6.704, 8.94], [5.553, 1.94, 10.781], [8.818, 8.968, 14.09], [1.415, 5.921, 11.911], [4.053, 10.207, 8.313], [3.452, 9.07, 7.31], [10.32, 10.194, 5.678], [0.429, 7.787, 6.961], [9.6, 4.135, 7.176], [3.274, 8.061, 14.247], [5.228, 0.13, 9.347], [0.727, 4.237, 5.22], [3.376, 3.094, 14.223], [5.968, 1.609, 9.203], [0.339, 6.875, 11.179], [1.226, 7.245, 8.309], [0.24, 4.218, 8.294], [3.229, 4.287, 13.098], [5.361, 7.169, 6.792], [0.87, 9.965, 8.133], [9.397, 2.346, 5.187], [8.796, 8.301, 12.641], [0.728, 1.24, 10.023], [4.699, 8.564, 6.406], [6.623, 1.985, 11.963], [9.644, 3.925, 5.589], [10.428, 0.563, 8.808], [2.895, 9.661, 13.855], [9.048, 10.436, 9.376], [4.219, 6.012, 6.725], [7.773, 5.666, 7.82], [6.551, 6.678, 5.8], [0.899, 2.76, 10.541], [6.653, 3.494, 14.281], [10.303, 3.624, 9.705], [0.819, 9.331, 6.632], [4.865, 3.368, 10.829], [2.749, 7.837, 8.148], [1.814, 3.294, 6.067], [8.338, 7.905, 9.194], [3.86, 1.527, 13.89], [4.799, 8.497, 14.735], [7.958, 6.88, 12.7], [2.986, 5.673, 12.238], [6.019, 4.172, 6.455], [0.948, 5.666, 8.406], [8.004, 9.337, 9.889], [6.464, 9.61, 9.487], [9.992, 1.498, 7.554], [10.351, 7.989, 12.26], [1.41, 1.772, 5.656], [3.737, 4.097, 9.949], [2.364, 9.515, 6.182], [7.235, 5.285, 6.31], [3.523, 6.989, 13.02], [2.37, 3.291, 10.226], [0.805, 7.669, 9.842], [7.415, 2.972, 12.984], [8.097, 5.719, 11.547], [4.112, 3.984, 8.373], [5.928, 7.349, 8.32], [10.37, 1.303, 5.973], [7.012, 5.949, 10.355], [8.679, 1.985, 13.356], [1.483, 3.366, 7.665], [8.121, 9.237, 11.503], [4.644, 0.548, 10.85], [9.556, 5.933, 10.878], [3.636, 5.528, 10.73], [8.346, 4.826, 5.194], [6.848, 6.614, 18.281], [3.361, 5.414, 21.996], [10.36, 0.163, 21.993], [8.657, 1.574, 20.128], [6.859, 7.942, 21.805], [5.096, 4.13, 20.001], [3.333, 6.804, 18.229], [3.404, 8.197, 19.715], [5.098, 6.811, 20.131], [1.501, 1.56, 20.044], [6.668, 9.305, 17.954], [10.36, 3.94, 23.381], [10.101, 1.83, 17.967], [8.609, 2.647, 23.753], [8.452, 4.088, 19.452], [1.61, 1.277, 22.275], [1.713, 0.129, 16.28], [5.109, 7.899, 23.761], [3.361, 3.939, 23.378], [5.935, 3.716, 17.761], [5.112, 1.276, 22.275], [0.151, 6.978, 18.148], [1.624, 6.804, 20.201], [5.149, 9.34, 19.948], [3.359, 2.688, 21.792], [8.585, 0.264, 18.25], [5.08, 1.556, 20.114], [1.614, 5.087, 23.812], [3.36, 0.161, 21.99], [8.61, 6.532, 22.292], [1.609, 2.646, 23.746], [1.66, 9.343, 19.983], [1.676, 5.537, 18.608], [8.61, 10.343, 23.809], [10.361, 5.416, 22.0], [6.838, 8.137, 19.682], [10.359, 9.196, 23.388], [1.764, 0.251, 18.436], [10.484, 4.417, 17.878], [5.11, 2.645, 23.747], [10.353, 2.692, 21.794], [8.808, 5.821, 18.128], [5.111, 5.086, 23.811], [10.403, 8.284, 19.735], [10.351, 7.943, 21.806], [8.607, 7.9, 23.767], [1.505, 4.081, 19.983], [6.859, 2.69, 21.793], [6.703, 0.1, 14.308], [8.61, 1.28, 22.278], [6.761, 2.891, 19.616], [5.112, 6.528, 22.289], [6.862, 3.939, 23.38], [3.376, 1.563, 18.226], [6.871, 1.356, 18.268], [10.494, 9.662, 18.128], [5.068, 0.25, 18.403], [3.36, 9.195, 23.384], [6.862, 5.415, 21.997], [1.611, 10.342, 23.806], [10.235, 2.969, 19.67], [5.109, 10.342, 23.807], [1.607, 7.9, 23.759], [8.612, 5.088, 23.813], [4.979, 5.508, 18.438], [3.345, 2.945, 19.68], [6.86, 9.194, 23.387], [8.485, 1.808, 15.935], [1.61, 6.529, 22.289], [6.861, 0.162, 21.993], [3.358, 7.94, 21.804], [8.571, 9.347, 19.73], [0.579, 2.929, 12.095], [2.123, 7.554, 15.221], [0.102, 8.353, 16.016], [10.477, 2.522, 13.726], [3.251, 4.336, 18.169], [5.963, 4.101, 15.953], [8.633, 9.887, 16.336], [8.091, 4.398, 16.701], [8.435, 0.38, 14.777], [3.367, 9.536, 18.169], [8.741, 6.829, 20.038], [5.539, 5.804, 16.245], [10.095, 3.79, 14.925], [7.972, 4.249, 12.152], [4.884, 10.478, 14.593], [0.155, 0.664, 14.181], [8.801, 6.963, 16.419], [9.435, 3.258, 16.546], [1.832, 2.572, 14.567], [4.901, 0.295, 16.262], [1.966, 0.619, 14.647], [4.237, 3.575, 15.468], [6.82, 7.939, 16.015]]}, "structure_after_r2SCAN": {"cell_angstrom": [10.5, 10.5, 29.0], "elements": "O Si Si Si O O O Si O O O Si Si O Si O Si Si Si O Si O O Si O O O Si Si O O O O O Si O O Si O O Si O O O O Si O O Si O O O O Si O Si O O O Si Si O O Si O O O O O O O O O O O O O O O Hf O O O Hf O O O Hf O O Hf O Hf O O O O Hf O O O Hf O O Hf O O Hf Hf Hf O O O Hf O Hf O O O O O Hf Hf Hf Hf O O O Hf Hf O O Hf O O O Hf Hf Hf O Hf O O O O O Pm Ti O Ti O O Ti O O O O O Ti O O Ti O O Ti O Pm", "tags": "00111100000110111001000110100110001110100111110011010100111110001101111012212111111212121221211121122221122121122121221212122111122212221121222111111111111111111111111", "positions_angstrom": [[3.377, 3.662, 5.864], [4.443, 4.417, 6.848], [7.273, 6.714, 8.935], [5.53, 1.97, 10.753], [8.84, 9.027, 14.046], [1.393, 5.967, 11.888], [4.053, 10.207, 8.313], [3.452, 9.07, 7.31], [10.32, 10.194, 5.678], [0.429, 7.787, 6.961], [9.6, 4.135, 7.176], [3.208, 8.143, 14.22], [5.22, 0.154, 9.337], [0.727, 4.237, 5.22], [3.343, 3.147, 14.171], [5.928, 1.642, 9.172], [0.324, 6.912, 11.149], [1.226, 7.245, 8.309], [0.24, 4.218, 8.294], [3.186, 4.343, 13.058], [5.361, 7.169, 6.792], [0.87, 9.965, 8.133], [9.397, 2.346, 5.187], [8.788, 8.335, 12.607], [0.729, 1.246, 10.022], [4.699, 8.564, 6.406], [6.63, 2.011, 11.903], [9.644, 3.925, 5.589], [10.428, 0.563, 8.808], [2.917, 9.744, 13.758], [9.048, 10.445, 9.375], [4.219, 6.012, 6.725], [7.773, 5.666, 7.82], [6.551, 6.678, 5.8], [0.896, 2.769, 10.53], [6.611, 3.529, 14.206], [10.29, 3.62, 9.696], [0.819, 9.331, 6.632], [4.842, 3.395, 10.832], [2.749, 7.837, 8.148], [1.814, 3.294, 6.067], [8.332, 7.924, 9.176], [3.833, 1.609, 13.766], [4.727, 8.552, 14.761], [7.98, 6.902, 12.678], [2.962, 5.733, 12.215], [6.019, 4.172, 6.455], [0.948, 5.666, 8.406], [7.988, 9.356, 9.871], [6.462, 9.644, 9.441], [9.992, 1.498, 7.554], [10.332, 8.054, 12.189], [1.41, 1.772, 5.656], [3.721, 4.127, 9.946], [2.364, 9.515, 6.182], [7.235, 5.285, 6.31], [3.482, 7.052, 13.006], [2.361, 3.307, 10.203], [0.798, 7.698, 9.816], [7.401, 3.002, 12.932], [8.107, 5.742, 11.526], [4.112, 3.984, 8.373], [5.928, 7.349, 8.32], [10.37, 1.303, 5.973], [7.006, 5.974, 10.351], [8.654, 2.008, 13.311], [1.483, 3.366, 7.665], [8.065, 9.256, 11.486], [4.643, 0.566, 10.838], [9.553, 5.959, 10.834], [3.615, 5.567, 10.706], [8.346, 4.826, 5.194], [6.742, 6.767, 18.147], [3.245, 5.575, 21.877], [10.244, 0.324, 21.874], [8.556, 1.72, 20.008], [6.744, 8.102, 21.686], [4.993, 4.284, 19.888], [3.234, 6.942, 18.12], [3.297, 8.342, 19.602], [4.997, 6.96, 20.007], [1.388, 1.713, 19.935], [6.505, 9.418, 17.826], [10.245, 4.101, 23.262], [10.042, 1.945, 17.877], [8.493, 2.807, 23.634], [8.339, 4.221, 19.326], [1.495, 1.438, 22.156], [1.626, 0.158, 16.191], [4.994, 8.06, 23.642], [3.245, 4.1, 23.259], [5.844, 3.85, 17.669], [4.996, 1.437, 22.156], [0.047, 7.114, 18.006], [1.501, 6.953, 20.072], [5.04, 9.498, 19.854], [3.243, 2.848, 21.673], [8.496, 0.414, 18.138], [4.966, 1.711, 19.988], [1.498, 5.247, 23.693], [3.245, 0.322, 21.87], [8.495, 6.693, 22.174], [1.494, 2.807, 23.627], [1.546, 9.49, 19.875], [1.572, 5.676, 18.485], [8.495, 10.504, 23.69], [10.246, 5.577, 21.881], [6.718, 8.286, 19.565], [10.244, 9.357, 23.269], [1.649, 0.383, 18.339], [10.376, 4.542, 17.777], [4.995, 2.806, 23.628], [10.237, 2.852, 21.675], [8.696, 5.948, 17.998], [4.995, 5.246, 23.692], [10.29, 8.416, 19.615], [10.236, 8.104, 21.687], [8.492, 8.061, 23.648], [1.404, 4.238, 19.868], [6.743, 2.85, 21.674], [6.659, 0.1, 14.237], [8.494, 1.44, 22.159], [6.656, 3.027, 19.502], [4.997, 6.689, 22.17], [6.746, 4.099, 23.262], [3.255, 1.7, 18.114], [6.77, 1.479, 18.156], [10.39, 9.778, 18.011], [4.955, 0.39, 18.298], [3.245, 9.355, 23.265], [6.747, 5.575, 21.878], [1.496, 10.502, 23.687], [10.139, 3.114, 19.568], [4.994, 10.502, 23.688], [1.492, 8.061, 23.64], [8.497, 5.248, 23.694], [4.877, 5.645, 18.322], [3.239, 3.091, 19.56], [6.745, 9.355, 23.268], [8.47, 1.853, 15.862], [1.495, 6.69, 22.17], [6.746, 0.322, 21.874], [3.242, 8.1, 21.685], [8.449, 9.493, 19.6], [0.593, 2.966, 12.082], [1.967, 7.727, 15.127], [-0.041, 8.449, 15.998], [10.452, 2.568, 13.696], [3.154, 4.476, 18.053], [5.923, 4.219, 15.862], [8.522, 9.931, 16.264], [7.997, 4.476, 16.585], [8.389, 0.411, 14.694], [3.263, 9.676, 18.069], [8.637, 6.972, 19.903], [5.49, 5.926, 16.117], [10.057, 3.871, 14.858], [7.995, 4.268, 12.115], [4.832, 10.548, 14.495], [0.13, 0.71, 14.097], [8.685, 7.047, 16.282], [9.358, 3.35, 16.461], [1.808, 2.615, 14.563], [4.787, 0.448, 16.14], [1.928, 0.664, 14.577], [4.2, 3.647, 15.41], [6.717, 8.054, 15.997]]}, "notes_on_the_results": {"known_limit": "Where our DFT code holds a lanthanide's 4f shell in the core, it uses pslibrary's PAW files with an added f projector. That projector was set by agreement with VASP, so a repeat in VASP isn't wholly independent. "}, "run_times": ["melt and quench of 2 cells with the learned potential PET-MAD, 64 runs (167 atoms): 2,032 to 8,424 s each on 4 vCPUs (AMD EPYC, Intel Xeon).", "r²SCAN relaxation in our DFT code, 128 runs (167 atoms): 123 to 1,285 s each on 16 vCPUs (AMD EPYC, Intel Xeon).", "HSE06 single point in our DFT code, 4 runs (167 atoms): 502 to 1,219 s each on 16 vCPUs (AMD EPYC, Intel Xeon)."]}